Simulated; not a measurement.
{"formula": "HfPtGa", "space_group": "P-62c", "property": "plasma frequency and Fermi velocity", "method": {"name": "r²SCAN", "program": "The DFT code and BoltzTraP2 26.3.1", "known_error": "In our tests on 28 metals, its plasma frequencies missed the measured ones by 13% in the median and were mostly too high, most of all in the magnets Fe and FeSn, at 1.7 and 2.6 times the measured."}, "notes": ["BoltzTraP2 interpolated the bands from 370 irreducible k-points. The sums over the Fermi surface are at 300 K, without spin–orbit coupling. The plasma frequency is Drude's, unscreened. All electrons are taken to have one mean free path λ, which isn't calculated. Correlations that make electrons heavier are left out."], "structure": {"cell": {"a": 7.125, "c": 7.042}, "sites": [["Hf", "6h", 0.0235, 0.4085, 0.25], ["Pt", "2b", 0, 0, 0.25], ["Pt", "4f", "1/3", "2/3", 0.5328], ["Ga", "6g", 0.7323, 0, 0]], "relaxed_in": "r²SCAN", "starting_structure": "a calculated one from the Materials Project"}, "values": {"plasma_frequency_eV": 1.82, "rms_fermi_velocity_1e5_m_per_s": 2.49, "resistivity_times_mean_free_path_1e-16_ohm_m2": 40.5, "lowest_plasma_frequency_eV": 1.07, "highest_plasma_frequency_eV": 2.77, "resistivity_times_mean_free_path_along_best_axis_1e-16_ohm_m2": 19.6, "resistivity_times_mean_free_path_along_worst_axis_1e-16_ohm_m2": 86.3}, "ground_state": {"method": "r²SCAN", "program": "dft", "energy_above_hull_meV_per_atom": 0, "magnetic_order": "none"}, "notes_on_the_results": {"notes": ["The plasma frequency is 1.07 eV in the ab plane and 2.77 along c, with a root mean square of 1.82. On their own k-mesh, these sums have 0.35 states per eV and atom at the Fermi level.", "The resistivity times λ is 86.3 × 10⁻¹⁶ Ω m² in the ab plane and 19.6 along c, with a harmonic mean of 40.5.", "The remaining notes are on the crystal's structure and ground state.", "Spin–orbit coupling takes the ground state's density of states at the Fermi level from 0.34 to 0.26 per eV per atom."]}, "run_times": {"this_property": ["r²SCAN single point with band energies, 7 runs (18 atoms, 6×6×6 k-mesh): from 23 s (bands at 32 k-points) to 1.8 min (bands at 320 k-points) on 16 vCPUs (AMD EPYC), summing to 8.7 min.", "BoltzTraP2, band interpolation and Boltzmann transport, 4 runs (18 atoms, 6 bands): from 3 s (72 irreducible k-points) to 6 s (370 irreducible k-points) on 4 vCPUs (Intel Xeon), summing to 18 s.", "Together these used 2.3 vCPU-hours."]}}